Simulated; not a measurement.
{"formula": "Li2O2", "space_group": "Pnma", "property": "quasiparticle band gap", "method": {"name": "G₀W₀ from r²SCAN, without phonons or spin–orbit coupling", "program": "dft", "known_error": "In our tests on 25 oxides such as SnO₂, CaO and LaAlO₃, G₀W₀ from r²SCAN missed 12 measured band gaps by 0.4 eV on average, either way, and lay 0.3 above 13 edges of absorption."}, "notes": ["Excitons absorb light below this gap: by some tens of meV in a covalent semiconductor, by up to several tenths of an eV in an oxide, and by 1 to 4 eV where molecular ions or separate groups, such as NO₂⁻ or VO₄³⁻, hold them.", "The DFT code gives the quasiparticle levels, and our own scripts extrapolate them in plane waves and k-points and interpolate them onto a denser mesh of k-points.", "Coordinates of k are in the reciprocal axes of the conventional cell."], "caution": "Some of these results are doubtful; see the notes after them.", "structure": {"cell": {"a": 5.306, "b": 3.955, "c": 6.134}, "sites": [["Li", "4c", 0.0693, 0.25, 0.1373], ["Li", "4c", 0.0981, 0.25, 0.6104], ["O", "8d", 0.2489, 0.5588, 0.3765]], "relaxed_in": "r²SCAN", "starting_structure": "a calculated one from the Alexandria database"}, "values": {"band_gap_eV": 6.27, "gap_type": "indirect", "valence_top_at": "Γ", "conduction_bottom_at": "zone-boundary point k = (0, 0.5, 0)", "least_direct_gap_eV": 7.28, "least_direct_gap_at": "near k = (0, 0.46, 0)", "numerical_error_eV": 0.09, "quasiparticle_weight_at_valence_top": 0.8, "quasiparticle_weight_at_conduction_bottom": 0.82, "gap_between_the_same_states_in_r²SCAN_eV": 2.68, "gap_between_the_same_states_with_bare_exchange_eV": 14.2}, "measured": ["Measured on Li2O2 (P63/mmc): optical gap 3.0 eV (powder, 295 K, UV/Vis diffuse reflectance)."], "ground_state": {"method": "r²SCAN", "program": "dft", "energy_above_hull_meV_per_atom": 15, "band_gap_eV": 2.68, "magnetic_order": "none"}, "notes_on_the_results": {"notes": ["On 54 k-points, with the screening and the empty bands cut off at 100 eV, G₀W₀'s gap is an unconverged 5.95 eV. Extrapolating the mesh, from 32 and 54 points, changes that by −0.01 eV. Extrapolating the basis, by runs with harder PAW files and cutoffs of up to 260 eV on a coarser mesh, and by a remainder that is fitted to higher cutoffs in small cells, changes it by +0.33 eV. The numerical error is about ±0.09 eV, mostly from the basis.", "G₀W₀ more than doubles r²SCAN's gap, so it depends more than usual on that start. In our tests on 14 such crystals, a start from HSE06 gave 0.1 to 1.3 eV more, with a median of 0.45.", "The remaining notes are on the crystal's structure and ground state.", "The crystal lies 15 meV per atom above another structure of this formula, one from the Materials Project in space group P6_3/mmc."]}, "run_times": {"this_property": ["G₀W₀@r²SCAN quasiparticle energies with their ground state, 6 runs (16 atoms): from 13 s (4 k-points, 328 bands, 100 eV screening cutoff) to 82 s (4 k-points, 1,261 bands, 260 eV screening cutoff) on 4 vCPUs (Intel Xeon), summing to 4.6 min.", "r²SCAN single point with band energies (16 atoms, 72 k-points, bands at 21 k-points): 13 s on 4 vCPUs (Intel Xeon).", "Together these used 19 vCPU-minutes."]}}